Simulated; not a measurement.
{"formula": "BaCrP2O7", "space_group": "P-1", "property": "surface energy and band edges", "of": {"face": "(0 1 1)", "termination": "O, with O at 0.14 Å and Ba at 0.37 Å beneath it as cut"}, "method": {"name": "r²SCAN+U (U = 1 eV on Cr) on a slab, with HSE06 for the band edges that are marked so", "program": "dft", "known_error": "Magnets with a gap are untested, and on ten faces of other crystals ionisation energies were on average 0.8 eV too low in r²SCAN and 0.4 eV off in HSE06, and up to 1.7 and 1.1 too low. No slab in those tests had a U."}, "notes": ["The slab was started in the crystal's magnetic order, and no other was tried at the face.", "The moments are sizes, for each element's outermost atoms, however deep those lie. Each is within a sphere whose radius is about 0.4 of its atom's shortest bond, so a change in that bond at the face changes the value by that alone.", "The cut breaks 12.1 Ba–O (2.77 to 2.89 Å) and 4.0 Cr–O (2.54 Å) bonds per nm², for the two new faces together.", "In the slab's middle, the orbitals that have a U started from the crystal's own filling. Near its faces they went on from a thinner slab's, which had started from that too. The free atoms were slightly shaken. The outer ions' other fillings weren't searched, and one may lie lower.", "The slab is bare and stoichiometric. A learned potential (PET-OMat) chose its cut and starting positions, from which r²SCAN+U relaxed it, with its middle held. A reconstruction may have been missed.", "The remaining notes are on the crystal's structure and ground state.", "In our tests on oxides, the gap in r²SCAN with a U missed measured ones by 0.5 eV on average, and was about as often too wide as too narrow.", "r²SCAN+U can choose the wrong magnetic order, or give one to a crystal that really has none."], "caution": "Some of these results are doubtful; see the notes after them.", "structure": {"cell": {"a": 5.367, "b": 7.342, "c": 7.6, "alpha": 76.58, "beta": 90.27, "gamma": 86.12}, "sites": [["Ba", "2i", 0.2225, 0.229, 0.4274], ["Cr", "2i", 0.205, 0.3509, 0.8999], ["P", "2i", 0.2763, 0.8231, 0.9021], ["P", "2i", 0.2866, 0.7352, 0.2896], ["O", "2i", 0.0644, 0.6118, 0.3006], ["O", "2i", 0.0682, 0.6868, 0.907], ["O", "2i", 0.2346, -0.0002, 0.759], ["O", "2i", 0.2644, 0.8818, 0.0956], ["O", "2i", 0.2749, 0.8469, 0.4332], ["O", "2i", 0.4673, 0.2806, 0.1014], ["O", "2i", 0.4664, 0.3831, 0.7032]], "relaxed_in": "r²SCAN+U (U = 1 eV on Cr)", "starting_structure": "a measured one from the Crystallography Open Database", "slab": {"atoms": 132, "thickness_A": 17.6, "surface_cell": {"a": 9.26, "b": 10.73, "gamma": 93.3}}}, "values": {"surface_energy_J_per_m2": 0.55, "ionisation_energy_eV": 4.5, "electron_affinity_eV": 1.66, "ionisation_energy_hse06_eV": 5.35, "electron_affinity_hse06_eV": 0.68, "gap_at_face_eV": 2.84, "tensile_surface_stress_averaged_over_directions_N_per_m": 0.3, "outer_atoms_move_out_from_slab_middle_A": {"O": -0.09}, "moment_within_spheres_of_topmost_atoms_μB": {"Cr": 3.02}, "their_moment_within_spheres_in_the_crystal_μB": {"Cr": 3.13}}, "ground_state": {"method": "r²SCAN+U", "program": "dft", "energy_above_hull_meV_per_atom": 1, "magnetic_order": "antiferromagnetic"}, "notes_on_the_results": {"notes": ["In HSE06 the crystal and the slab may have their open shells in different states, so its band edges are less sure."]}, "run_times": {"this_property": ["The learned potential PET-OMat, first guess at the structure, which DFT may not use (44 atoms): 12 s on 4 vCPUs (Intel Xeon).", "The learned potential PET-OMat, screening and relaxations of candidate slabs, 4 runs: from 4.2 min (at most 96 atoms, 1 face) to 21 min (at most 200 atoms, 10 faces) on 16 vCPUs (AMD EPYC), summing to 39 min.", "r²SCAN+U relaxation in a fixed cell, 9 runs (spin-polarised): from 82 s (44 atoms, 24 k-points, 7 steps) to 5.7 min (132 atoms, 6 k-points, cell with vacuum, 8 steps) on 16 vCPUs (AMD EPYC), summing to 29 min.", "r²SCAN+U single point, 12 runs (spin-polarised): from 22 s (44 atoms, 24 k-points) to 2.9 min (132 atoms, 6 k-points, cell with vacuum) on 16 vCPUs (AMD EPYC), summing to 17 min.", "r²SCAN+U single point with band energies, 4 runs (spin-polarised): from 13 s (44 atoms, 12 k-points, bands at 1 k-point) to 8.6 min (132 atoms, 6 k-points, bands at 17 k-points, cell with vacuum) on 16 vCPUs (AMD EPYC), summing to 24 min.", "HSE06 single point with band energies (44 atoms, 12 k-points, bands at 2 k-points, spin-polarised): 76 s on 16 vCPUs (AMD EPYC).", "HSE06 single point, 3 runs (88 atoms, 4 k-points, spin-polarised, cell with vacuum): 78 min to 2.2 h each on 32 vCPUs, summing to 4.8 h.", "Together these used 184 vCPU-hours.", "These runs were for 3 cuts of its faces together."]}}